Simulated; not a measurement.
{"formula": "Ca2Ag7Al3", "space_group": "P2/m", "property": "optical response and colour of a metal", "method": {"name": "r²SCAN", "program": "dft", "known_error": "In our tests on 21 metals, its reflectance near 633 nm missed the measured one by 4 percentage points in the median, but by 19 to 28 in copper, TiN and AuAl₂, and in an earlier test by 38 in VN."}, "notes": ["The spectrum is that of independent particles, without local fields or spin–orbit coupling. The free electrons' damping isn't calculated, but taken as 0.1 eV. The transitions between bands are smeared by 0.1 eV, and their lifetimes, which would smooth peaks and dips, are left out.", "A reflectance is a flat surface's at normal incidence, and the colour is that of its mirror reflection in daylight. They and ε are means over polarisations. The film is free-standing and has that mean ε, and the sunlight is AM1.5G. The sphere is far smaller than the wavelength, and a value for a range is a mean over photon energy.", "r²SCAN puts the filled d bands of Ag too high, so any transitions from them begin too low, in a true metal by some tenths of an eV.", "The lowest plasmon is taken as the first energy at which ε₁ rises through zero with an ε₂ under 2, or under 5 if that zero is sharp. The strongest peak of energy loss can lie far higher. Over 8 eV ε₁ often grazes zero, so the plasmon can be many eV wide, and another zero could have counted. Its energy hasn't been tested against measurement."], "structure": {"cell": {"a": 5.643, "b": 4.513, "c": 9.342, "beta": 90.73}, "sites": [["Ca", "2m", 0.2378, 0, 0.7505], ["Ag", "1b", 0, 0.5, 0], ["Ag", "1e", 0.5, 0.5, 0], ["Ag", "1f", 0, 0.5, 0.5], ["Ag", "2m", 0.2532, 0, 0.0967], ["Ag", "2m", 0.2784, 0, 0.4105], ["Al", "1h", 0.5, 0.5, 0.5], ["Al", "2n", 0.2488, 0.5, 0.2498]], "relaxed_in": "r²SCAN", "starting_structure": "a guess, made by putting other elements into another crystal's structure, and relaxing or resizing it with learned potentials"}, "values": {"unscreened_plasma_energy_of_free_electrons_eV": 5.6, "least_unscreened_plasma_energy_over_polarisations_eV": 4.4, "polarisation_of_plasmon_and_onset": "in the direction in which the crystal conducts best", "lowest_plasmon_eV": 8.8, "interband_onset_eV": null, "reflectance_percent": {"450 nm": 49, "550 nm": 68, "633 nm": 73, "650 nm": 74}, "permittivity_at_633_nm": {"ε1": -11, "ε2": 8.8}, "interband_ε2": {"0.5 eV": 77, "0.75 eV": 52, "1 eV": 29, "1.25 eV": 18, "1.5 eV": 12, "2 eV": 8.1, "3 eV": 7.2, "5 eV": 4.7}, "plasmonic_quality_−ε1/ε2_at_633_nm": 1.3, "colour_CIELAB": {"L*": 85, "a*": 1, "b*": 16, "C*": 16}, "sunlight_absorbed_by_an_opaque_piece_percent": 27, "daylight_through_a_10_nm_film_percent": 44, "width_of_hyperbolic_range_eV": 0.0, "absorption_of_a_small_sphere_in_water_um2_per_um3": {"400 to 700 nm": 31, "700 to 1350 nm": 3.5}, "mean_interband_ε2_from_800_to_2500_nm": 34}, "ground_state": {"method": "r²SCAN", "program": "dft", "energy_above_hull_meV_per_atom": 1, "magnetic_order": "none"}, "notes_on_the_results": {"notes": ["The free electrons' plasma energy is 5.60 eV (6.4 along b, 5.8 nearly perpendicular to the ab plane and 4.4 at 6° from a). The plasmon is given for light polarised in the direction in which the crystal conducts best. With the transitions between bands, the lowest plasmon lies at 8.80 eV, where that polarisation's ε₁ rises through zero and ε₂, with the free electrons' part, is 1.5.", "Up to 8 eV, the mean ε₂ of the transitions between bands has a local peak of 7.5 at 2.9 eV. For light polarised in the direction in which the crystal conducts best, the ε₂ of the transitions between bands is already over 1 at 0.3 eV, the lowest energy that is looked at, so no onset is given. A clear window, in which it stays under 1 just above the plasmon, is looked for only where the plasmon lies under 5 eV.", "At 633 nm, by axis, ε is −13 + 6.2i at 20° from c, −11 + 9.3i along b and −9.9 + 11i at 20° from a. Depending on the polarisation, the reflectance runs from 67 to 81%, a contrast of 14 points.", "The absorption of a small sphere of it in water has no strong, clear peak between 0.5 and 5 eV, but rises to 99 μm² per μm³ by 5 eV. The sphere's plasmon needs ε₁ near −3.5 and a small ε₂."]}, "run_times": {"this_property": ["r²SCAN single point with independent-particle optics (12 atoms, 252 k-points, 126-point k-mesh for the optics, 162 bands, k·p interpolation between the k-points): 45 s on 16 vCPUs (AMD EPYC)."]}}